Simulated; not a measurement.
{"formula": "BaAuGa2Si", "space_group": "Imm2", "property": "orbital make-up of the electronic states", "method": {"name": "r²SCAN, with Löwdin's projections of the states", "program": "our DFT code", "known_error": "In our tests on 61 crystals, our DFT code and VASP agreed within 0.05 eV on a centre and 1 point on a share nine times in ten, but another choice of orbitals often changes a share by 10 to 60% of itself, and typically moves a centre by 0.1 eV, or by 0.3 for an early metal's d and 0.7 for a metal's p."}, "notes": ["Our DFT code projects the states on free atoms' orbitals, made orthogonal by Löwdin's method, and our own script averages over energy, so counts and shares are approximate.", "A shell's centre is the mean energy of the middle 80% of its filled states, over all its element's atoms, and its marks are the means around their 10% and 90% points. Its count includes its share of the bonds, so a formally empty shell has one too.", "Energies are from the Fermi level, and states are counted down to −12 eV, or −17 for Ba 5p, Ga 4s, Ga 4p and Si 3p. A shell may have gaps between its marks, so its centre is a mean and needn't be a level. Weight in a distant band can pull a mark far out, and the centre too.", "Densities of states are of both spins, and are converged to about 5%, except beside narrow peaks and in dips. Those at the Fermi level are averaged over about 0.1 eV, so beside a steep edge they take in its tail.", "The rest of the states lies in shells that aren't named, such as most elements' outer s, or in no orbital, as between the atoms. Most metals' empty p shells aren't projected on, so their neighbours' counts and shares take in part of that weight.", "The empty d shell of Ba is projected on for the shares, and not for the counts.", "The d shell of Ba is wide enough to take in part of the neighbours' states, so its weight at the Fermi level can be too high.", "These states are calculated without spin–orbit coupling, which would split Au 5d and Ba 5p."], "structure": {"cell": {"a": 4.534, "b": 4.514, "c": 10.657}, "sites": [["Ba", "2a", 0, 0, 0], ["Au", "2b", 0, 0.5, 0.2459], ["Ga", "2a", 0, 0, 0.384], ["Ga", "2b", 0, 0.5, 0.7543], ["Si", "2a", 0, 0, 0.6263]], "relaxed_in": "r²SCAN", "starting_structure": "a calculated one from the Alexandria database"}, "values": {"filled_shells": {"Ba 5p": {"electrons_per_atom": 5.9, "centre_eV": -13.4, "lower_mark_eV": -13.6, "upper_mark_eV": -11.8}, "Au 5d": {"electrons_per_atom": 9.6, "centre_eV": -4.92, "lower_mark_eV": -6.0, "upper_mark_eV": -3.4}, "Ga 4s": {"electrons_per_atom": 1.2, "centre_eV": -6.42, "lower_mark_eV": -9.6, "upper_mark_eV": -2.0}, "Ga 4p": {"electrons_per_atom": 2.4, "centre_eV": -3.41, "lower_mark_eV": -9.2, "upper_mark_eV": -0.6}, "Si 3p": {"electrons_per_atom": 3.2, "centre_eV": -3.16, "lower_mark_eV": -7.1, "upper_mark_eV": -0.7}}, "states_at_the_fermi_level_per_eV_per_atom": 0.34, "mean_states_per_eV_per_atom_in_ranges_from_the_fermi_level": {"−1.5 to 0 eV": 0.41, "−0.3 to 0 eV": 0.35, "0 to 0.3 eV": 0.3, "0 to 1.5 eV": 0.28}, "shares_at_the_fermi_level_percent": {"Ga 4p": 36, "Ba 5d": 22, "Si 3p": 18, "Ga 4s": 6, "Au 5d": 6, "the rest": 12}, "states_at_the_fermi_level_per_eV_per_atom_of_its_element": {"Ba 5d": 0.37, "Au 5d": 0.1, "Ga 4s": 0.054, "Ga 4p": 0.3, "Si 3p": 0.3}}, "ground_state": {"method": "r²SCAN", "program": "our DFT code", "energy_above_hull_meV_per_atom": 57, "magnetic_order": "none"}, "notes_on_the_results": {"notes": ["Within 1.5 eV of the Fermi level the density of states, per eV and atom and averaged over about 0.1 eV, is highest (0.66) at −0.85 eV. It stays above half of that from −1.03 to +0.03 eV. Within 1.5 eV of the Fermi level it is lowest (0.16) at +0.90 eV."]}, "run_times": {"this_property": ["Our DFT code, r²SCAN single point with density of states, 2 runs (5 atoms, 9×9×9 k-mesh, 16×16×16 k-mesh for the density of states): 29 to 36 s each on 16 vCPUs.", "Of these, the runs added for the analysis of the shells (methods run: r²SCAN) used 9.6 vCPU-minutes.", "Of these, the runs added for the analysis of the Fermi level (methods run: r²SCAN) used 7.7 vCPU-minutes.", "A calculation may also rest on runs that weren't added for it."]}}